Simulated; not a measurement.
{"formula": "YAl3N4", "space_group": "Cm", "property": "a dopant's or impurity's charge states, levels and formation energy", "of": {"defect": "Br on N's site", "site": ["N", "2a", 0.3036, 0, 0.2896]}, "series": ["Guests on N's site in YAl3N4 (Cm)", "Br on N's site in different crystals"], "results": {"r²SCAN": {"method": {"name": "r²SCAN supercell at one k-point, searched from several starting structures in PBEsol, with more supplied afterwards, corrected for its size, and set against HSE06's band edges, with the energies of the states that are stable or nearly so from a larger supercell of 144 atoms", "program": "VASP 6.6.1 for the supercells and the alignment of the band edges, and our DFT code for the host's permittivities, gap in HSE06 and competing phases, with our own scripts for the search, the relaxations and the size correction", "known_error": "As it's run here, against 16 measured levels of s and p elements on a site (12 in Si or Ge), this method was 0.09 eV off on average, or 7% of the gap (34% at worst), where guessing mid-gap is 31% off. That passed our mark. It gave no value for 2 more. The tests of the method as it's run here weren't blind: the calculation, and our rules for which values count, were refined after results on those cases had been seen, though nothing was fitted to them. Formation energies were checked only for 8 interstitial 3d metals in Si, and were 0.43 eV (16%) from measured ones on average, and mostly too low.", "formation_energies": "They are VASP's, all lowered by 0.15 eV, which is our DFT code's difference from it on single points at a charge of +2, each with its own elements. That is because VASP's PAW files here are lighter."}, "values": {"host_band_gap_in_HSE06_eV": 3.71, "stable_charges": [2, 1], "further_charges_may_be_stable": true, "transition_levels": [{"charges": "+2/+1", "above_valence_band_eV": null, "below_conduction_band_eV": null}], "formation_energy_with_fermi_level_at_valence_band_top_eV": {"+2": -3.77, "+1": null}, "formation_energy_with_fermi_level_in_mid_gap_eV": -0.06, "growth_for_these_energies": {"favours_the_defect": "most", "chemical_potentials_from_elements_at_0_K_eV": {"Br": -2.6, "N": -2.89}, "in_equilibrium_with": ["the phases into which the crystal would decompose, in its place", "solid YAl₂ from the Materials Project", "solid AlN from the Materials Project", "solid YN from the Materials Project", "solid Y₂NBr₃ (structure by analogy)"]}}, "bader_charges": {"method": "Bader's partition of r²SCAN's density in our DFT code, on VASP's structures and spins, in units of e. They are usually much smaller than formal charges.", "by_the_cell's_charge": {"+2": {"guest": -0.93, "atom_that_it_replaces": -2.46, "nearest_neighbours": [{"element": "Y", "count": 1, "mean_charge": 1.99, "in_the_perfect_crystal": 1.93}, {"element": "Al", "count": 4, "mean_charge": 2.47, "in_the_perfect_crystal": 2.48}]}, "0": {"guest": -0.92, "atom_that_it_replaces": -2.46, "nearest_neighbours": [{"element": "Y", "count": 3, "mean_charge": 1.97, "in_the_perfect_crystal": 1.93}, {"element": "Al", "count": 4, "mean_charge": 2.46, "in_the_perfect_crystal": 2.48}]}}}, "second_code": {"method": "Our DFT code repeated the stable states in r²SCAN as single points on VASP's structures and spins, with its own PAW files and its own energies of the elements. It then searched each for a lower electronic state, with the spin free and the atoms held. The structures, the band edges, any change in a larger supercell and any hydrogen-like estimate are taken from the first calculation, so those aren't checked.", "formation_energy_from_the_elements_in_mid_gap": {"dft_eV": 0.23, "difference_as_percent": -39.6}, "search_by_charge": {"+2": "It found no state more than 0.05 eV lower.", "0": "It found no state more than 0.05 eV lower."}}}, "HSE06": {"method": {"name": "HSE06 supercell at one k-point, with the atoms relaxed from where r²SCAN left them after a search in PBEsol, and from the structures that were supplied afterwards, and corrected for its size, with r²SCAN's changes of energy in a larger supercell of 144 atoms", "program": "Our DFT code, after the semilocal runs in VASP 6.6.1, with our own scripts for the search, the relaxations and the size correction", "known_error": "As it's run here, against 18 measured levels of s and p elements on a site (13 in Si or Ge), this method was 0.08 eV off on average, or 9% of the gap (36% at worst), and mostly too high, where guessing mid-gap is 32% off. That passed our mark. The tests of the method as it's run here weren't blind: the calculation, and our rules for which values count, were refined after results on those cases had been seen, though nothing was fitted to them."}, "values": {"host_band_gap_eV": 3.73, "stable_charges": [2, 0], "further_charges_may_be_stable": true, "transition_levels": [{"charges": "+2/0", "above_valence_band_eV": 3.48, "below_conduction_band_eV": 0.25}]}}, "DD-RSH-CAM": {"method": {"name": "DD-RSH-CAM supercell at one k-point, with the atoms relaxed from where r²SCAN left them after a search in PBEsol, and from the structures that were supplied afterwards, and corrected for its size, with r²SCAN's changes of energy in a larger supercell of 144 atoms", "program": "Our DFT code, after the semilocal runs in VASP 6.6.1, with our own scripts for the search, the relaxations and the size correction", "known_error": "As it's run here, against 16 measured levels of s and p elements on a site (13 in Si or Ge), this method was 0.10 eV off on average, or 10% of the gap (42% at worst), and mostly too high, where guessing mid-gap is 31% off. That passed our mark. It gave no value for 2 more. The tests of the method as it's run here weren't blind: the calculation, and our rules for which values count, were refined after results on those cases had been seen, though nothing was fitted to them."}, "values": {"host_band_gap_eV": 4.26, "stable_charges": [2, 1, 0], "further_charges_may_be_stable": true, "transition_levels": [{"charges": "+2/+1", "above_valence_band_eV": 3.73, "below_conduction_band_eV": 0.53, "doubt": "One of its states may have a widely spread carrier, so it is less sure"}, {"charges": "+1/0", "above_valence_band_eV": 3.83, "below_conduction_band_eV": 0.43, "doubt": "One of its states may have a widely spread carrier, so it is less sure"}]}}}, "formation_energy_from_the_elements_in_mid_gap": {"about": "The guest comes from its element at 0 K, and any atom that it replaces returns to its own, so no compound limits their chemical potentials. The Fermi level is in the middle of HSE06's gap, and each method has its own lowest charge there. The elements have r²SCAN's structures and magnetic orders in each method, but for weak moments and moves worth under 0.05 eV, and any change that r²SCAN found in a larger supercell is added in each, unless the notes on HSE06 say otherwise. Unless it's noted otherwise, the r²SCAN and rev-vdW-DF2 values are VASP's, shifted by our DFT code's difference from it on single points in r²SCAN. The HSE06 value comes from the same code and supercells as its levels, with no dispersion forces. The rev-vdW-DF2 value comes from single points in VASP on r²SCAN's structures and spins, at each charge within 0.5 eV of the lowest in r²SCAN. HSE06's and rev-vdW-DF2's formation energies haven't been checked against measurements.", "r²SCAN": {"program": "VASP, shifted towards our DFT code", "charge": 2, "energy_eV": 0.23}, "HSE06": {"program": "our DFT code", "charge": 2, "energy_eV": -0.02, "by_charge_with_fermi_level_at_valence_band_top_eV": {"+2": -3.75, "0": 3.21}}, "rev-vdW-DF2": {"program": "VASP, shifted towards our DFT code", "charge": 2, "energy_eV": 0.7}, "agreement": {"on_the_sign": "too near zero to tell", "spread_eV": 0.72, "spread_as_percent_of_the_mean_size": 227}}, "explaining_quantities": {"about": "These are for the first supercell, and the charges that came out stable, except those whose energy is only an estimate. Each functional relaxes from the last one's structure, and stops once it's predicted to gain under 8 meV more (16 in r²SCAN, after its first step), so distances may be a few hundredths of an Å off its own minimum, or still the last one's. One k-point can split bonds that should be equal, by as much as 6% for a soft centre in a narrow gap, and so a splitting of that size doesn't show a real distortion. A guest's move off its site may be false too. Orbitals are Kohn–Sham ones at the supercell's one k-point, which misses the band edges, and count from that functional's own valence-band top with no correction for the cell's charge, so they aren't transition levels. The nearest atoms needn't all be bonded.", "host_band_edges_on_r²SCAN's_structure_with_the_mean_potentials_aligned": {"r²SCAN": {"valence_band_top_eV": 0.0, "conduction_band_bottom_eV": 2.99}, "HSE06": {"valence_band_top_eV": -0.67, "conduction_band_bottom_eV": 3.04}}, "host_static_permittivity_in_r²SCAN_principal_values": [9.7, 9.8, 11.6], "r²SCAN": {"moments_and_shares": "within VASP's atomic spheres", "nearest_atoms_of_the_replaced_atom_Å": {"Al": [2.0, 2.0, 2.02, 2.06]}, "by_charge": {"+2": {"nearest_atoms_Å": {"Al": [2.48, 2.48, 2.63, 2.91]}, "guest_off_its_site_Å": 0.08, "largest_move_of_a_host_atom_Å": 0.95, "the_cell's_moment_μB": 0, "highest_filled_orbital": {"eV": -0.17, "percent_on_the_guest": 0}, "lowest_empty_orbital": {"eV": 3.68, "percent_on_the_guest": 1}}, "0": {"is_settled": false, "nearest_atoms_Å": {"Al": [2.63, 2.63, 2.92, 3.02], "Y": [3.12], "N": [3.27]}, "guest_off_its_site_Å": 0.08, "largest_move_of_a_host_atom_Å": 1.26, "the_cell's_moment_μB": 0, "highest_filled_orbital": {"eV": 2.09, "percent_on_the_guest": 1}, "lowest_empty_orbital": {"eV": 3.35, "percent_on_the_guest": 2}}}}, "HSE06": {"moments_and_shares": "Hirshfeld's and Voronoi's, in our DFT code", "nearest_atoms_of_the_replaced_atom_Å": {"Al": [2.0, 2.0, 2.03, 2.07]}, "by_charge": {"+2": {"nearest_atoms_Å": {"Al": [2.63, 2.9]}, "guest_off_its_site_Å": 0.1, "largest_move_of_a_host_atom_Å": 0.95, "the_cell's_moment_μB": 0, "highest_filled_orbital": {"eV": -0.17, "percent_on_the_guest": 0}, "lowest_empty_orbital": {"eV": 4.45, "percent_on_the_guest": 1}}, "0": {"nearest_atoms_Å": {"Al": [2.63, 2.63, 2.97, 3.0], "Y": [3.13], "N": [3.27, 3.29]}, "guest_off_its_site_Å": 0.09, "largest_move_of_a_host_atom_Å": 1.28, "the_cell's_moment_μB": 0, "highest_filled_orbital": {"eV": 2.4, "percent_on_the_guest": 1}, "lowest_empty_orbital": {"eV": 4.19, "percent_on_the_guest": 3}}}}, "DD-RSH-CAM": {"moments_and_shares": "Hirshfeld's and Voronoi's, in our DFT code", "nearest_atoms_of_the_replaced_atom_Å": {"Al": [2.0, 2.0, 2.03, 2.07]}, "by_charge": {"+2": {"nearest_atoms_Å": {"Al": [2.51, 2.51, 2.64, 2.92]}, "guest_off_its_site_Å": 0.09, "largest_move_of_a_host_atom_Å": 0.96, "the_cell's_moment_μB": 0, "highest_filled_orbital": {"eV": -0.17, "percent_on_the_guest": 0}, "lowest_empty_orbital": {"eV": 5.06, "percent_on_the_guest": 1}}, "+1": {"nearest_atoms_Å": {"Al": [2.62, 2.63, 2.94, 3.01], "Y": [3.12], "N": [3.26, 3.27]}, "guest_off_its_site_Å": 0.08, "largest_move_of_a_host_atom_Å": 1.11, "the_cell's_moment_μB": 1, "moment_on_the_guest_μB": 0.01, "highest_filled_orbital": {"eV": 2.39, "percent_on_the_guest": 1}, "lowest_empty_orbital": {"eV": 4.52, "percent_on_the_guest": 2}}, "0": {"nearest_atoms_Å": {"Al": [2.63, 2.63, 3.0, 3.02], "Y": [3.12], "N": [3.27, 3.28]}, "guest_off_its_site_Å": 0.09, "largest_move_of_a_host_atom_Å": 1.27, "the_cell's_moment_μB": 0, "highest_filled_orbital": {"eV": 2.61, "percent_on_the_guest": 1}, "lowest_empty_orbital": {"eV": 4.85, "percent_on_the_guest": 3}}}}}, "structure": {"host": {"relaxed_in": "r²SCAN", "relaxed_by": "our DFT code", "cell": {"a": 11.845, "b": 3.271, "c": 5.736, "beta": 118.34}, "sites": [["Y", "2a", 0, 0, 0], ["Al", "2a", 0.2359, 0, 0.8852], ["Al", "2a", 0.4979, 0, 0.4855], ["Al", "2a", 0.7508, 0, 0.414], ["N", "2a", 0.053, 0, 0.6809], ["N", "2a", 0.3036, 0, 0.2896], ["N", "2a", 0.5731, 0, 0.2669], ["N", "2a", 0.7878, 0, 0.784]], "starting_structure": "an ordered model of a disordered alloy, made by putting other elements into a structure from the Materials Project or the Crystallography Open Database and relaxing it with the learned potential PET-OMat"}, "defect_in_r²SCAN": {"supercell_vectors_Å": [[0.0, -9.812, 0.0], [9.133, 0.0, 5.029], [-8.634, -4.906, 5.067]], "the_16_nearest_atoms_from_the_guest_by_charge_Å": {"+2": [["Al", -1.27, -1.98, 0.78], ["Al", -1.27, 1.99, 0.78], ["Al", 0.25, 0.0, -2.62], ["Al", 2.52, 0.0, 1.46], ["Y", -2.89, 0.0, -1.46], ["N", -2.81, 1.66, -0.12], ["N", -2.81, -1.66, -0.12], ["N", 1.1, -1.64, -2.63], ["N", 1.95, 1.67, 2.06], ["N", 1.1, 1.65, -2.63], ["N", 1.95, -1.67, 2.07], ["N", -0.09, 3.3, 0.06], ["N", -0.09, -3.3, 0.06], ["N", 3.37, 0.0, -0.12], ["N", -1.66, -1.68, 2.56], ["N", -1.66, 1.68, 2.56]], "0, not settled": [["Al", -1.35, -2.03, 0.97], ["Al", -1.38, 2.02, 0.96], ["Al", 0.25, 0.01, -2.91], ["Al", 2.63, -0.01, 1.49], ["Y", -2.77, -0.01, -1.43], ["N", -2.79, -1.69, -0.08], ["N", -2.82, 1.69, -0.1], ["N", 3.36, -0.03, -0.15], ["N", 2.12, 1.64, 2.08], ["N", 2.13, -1.65, 2.11], ["N", -0.1, 3.32, 0.88], ["N", 1.14, 1.62, -2.84], ["N", 1.09, -1.59, -2.9], ["Y", 2.75, -1.66, -1.4], ["N", -0.08, -3.32, 1.29], ["Y", 2.86, 1.61, -1.4]]}}}, "notes": {"on all the methods": ["Charges from +2 to 0 were calculated, in a supercell of 72 atoms whose images lie 9.8 Å apart. There, at one mean-value k-point, away from Γ, VASP relaxed 79 defect structures with PBEsol, and then, with r²SCAN, the best at each charge that the defect held. A relaxation stops, often at its first step in the second functional, once it is predicted to gain under 4 meV more in the first or 8 meV in the second (16 after its first step), and that gain is counted. One that runs out of steps may have up to 50 meV left. The size correction (after Kumagai and Oba) uses a static permittivity of 9.7 to 11.6 by axis. Of the structures in PBEsol, 28 began from random distortions on the reported site, at charges of +2, +1 and 0, and eight of these came to no usable end. Where PBEsol left other forms near the best there, the lowest few were relaxed in r²SCAN too. That stage, with its finds carried to nearby charges, lowered the first supercell's own state by 0.23 eV at +1 and 1.01 eV at 0. After all that, one more structure on the reported site was supplied, since other runs of ours suggested a lower state or a further stable charge. At +1 there was one from an earlier pass of this study, which only a hybrid had reached. That one was relaxed in r²SCAN in the first supercell and, if it was sound there, in the larger one, which decides. Each of three sites of N had its own search through the charges. The numbers here are for the site N2, on which the defect costs least in PBEsol at a charge of +2. Of the four sites that N has, only three were calculated.", "No run was made at a negative charge, since the search stops where PBEsol shows no level of the defect's own for more electrons, so such a state isn't ruled out.", "The levels on the other sites are only for information, and are from r²SCAN's energies in the first supercell, counted from HSE06's valence-band top. On N1 it costs 2.45 eV more in mid-gap, and has (+2/0) unsettled at 3.26 eV, though that isn't settled. On N3 it costs 3.84 eV more in mid-gap, and has (+2/+1) at 2.66 eV; (+1/0) at 2.95 eV. On N1 the levels aren't settled, since at a charge of 0 a rearrangement reached the far half of the cell. Started from the same rearrangement, the perfect supercell gains nothing that matters in PBEsol, so the rearrangement is the defect's own, and reaches too far for this cell. So a lower state on another site may have been missed.", "At a charge of 0 the larger supercell changed the energy by far more than is usual, so the two cells may have relaxed to different structures, and the energies and levels there are less sure.", "Only the nearest neighbours are listed, so longer bonds may be left out.", "An element's sites are numbered in the order in which the structure lists them.", "Every value leaves out spin–orbit coupling, which in r²SCAN hardly changes the host's gap.", "The host was relaxed with its symmetry kept. On a coarser k-mesh that both codes took, VASP's gap with the supercell's PAW files differs from our DFT code's in HSE06 by −0.021 eV (−0.6%), and in DD-RSH-CAM by −0.032 eV (−0.8%).", "DD-RSH-CAM's share of exact exchange comes from the electronic permittivity in r²SCAN, and wasn't made self-consistent. Fitted to the screening in the random-phase approximation on r²SCAN's bands, its inverse range is 1.39 Å⁻¹.", "The search can still miss a lower structure. In 91 settled defects of a random sample, twelve further random starting structures at each charge that they held lowered the least energy at some Fermi level by over 0.1 eV in 11, in r²SCAN's first supercell. The median of those falls was 0.4 eV (17% of the gap), and the largest 1.9 eV. Counting unstable charges too, 27 of 424 states fell by over 0.1 eV. This record's values include no such further random structures.", "At a charge of +1, the search's last stage replaced its earlier state, for a gain of under 0.5 eV. That earlier state could still be the lower in a larger supercell or a hybrid.", "To scale any error here, 0.1 eV is 2.7% of this crystal's gap in HSE06. The tests and other runs of ours that the methods' notes cite mostly used earlier builds of the programs."], "on r²SCAN": ["Aligned by the mean electrostatic potential, HSE06's valence-band top lies 0.67 eV below r²SCAN's, and its conduction-band bottom 0.05 eV above r²SCAN's, whose gap is 2.99 eV with the supercell's settings. Unless it is said below, a deep level stays put while those edges move, so its depth changes by that edge's shift.", "With r²SCAN, VASP also relaxed the states that are stable or nearly so in a larger supercell, of 144 atoms whose images lie 12.4 Å apart, and corrected them likewise. That changed their energies by −0.27 eV at +2 and +0.69 eV at 0. The results include those changes, while the structures are the first cell's. Any other charge takes the change of the nearest one that was repeated. Counting from the valence-band top, the first cell alone gave (+2/0) unsettled at 3.11 eV. A still larger cell might move the formation energy by up to as much again, either way.", "The level (+2/+1) isn't settled: at a charge of +1, the search for a trapped electron found, as its lowest, one that has at most a quarter of its orbital on any one atom, and whose depth this method can't give. Such a carrier can still be a small polaron that one atom shares with its neighbours. By r²SCAN or r²SCAN+rVV10, with the self-interaction taken out, most that we examined had over two thirds of their orbital on seven atoms. Whatever that state's energy, the charges +2 and 0 cross 3.58 eV above the valence-band top and 0.13 eV below the conduction-band bottom.", "At a charge of +2, it has 4 Al at 2.48 to 2.91 Å and 1 Y at 3.24 Å, where N had 4 Al at 2.00 to 2.06 Å and 1 Y at 3.16 Å, and one Al atom has moved 0.9 Å away from the defect's site. At a charge of 0, it has 4 Al at 2.63 to 3.02 Å and 3 Y at 3.12 to 3.57 Å, where N had 4 Al at 2.00 to 2.06 Å and 1 Y at 3.16 Å, and one N atom has moved 1.3 Å off its site.", "These energies put the crystal 276 meV per atom above its competing phases of other formulas, so it is taken as level with them, which narrows the chemical potentials' range or fixes them.", "These further numbers aren't settled. A state at a charge of +1 isn't counted, since a carrier might trap itself more deeply. If it is counted, then by r²SCAN's own states, at +2, +1 and 0, (+2/+1) lies 0.13 eV inside the conduction band. At a charge of +1 the search for a trapped electron found one that is bound by 0.37 eV, but only 21% of it lies on its leading atom. The distortion that traps the electron costs 1.00 eV, so that its light would peak at 2.34 eV.", "Whether a charge more negative than +1 is stable isn't known, since that turns on an energy that this method can't give.", "These numbers aren't settled, and are only for information. With the Fermi level at the valence-band top, the formation energy came out at −0.21 eV or less at a charge of +1 and 3.40 eV at 0. A bound isn't a run's energy, but that of the next charge with a weakly bound carrier added.", "Br₂ and N₂ are taken as no richer than at 1000 K and 1 bar, and all else is at 0 K. With the Fermi level less than 1.88 eV above the valence-band top its energy is below zero, so it would form until it had pushed the Fermi level back. No growth is in equilibrium with so unstable a crystal. ", "The supercell's shape and volume were held, and the strain around this Br reaches its images, so the formation energies may be too high or too low.", "HSE06 often makes so wide a gap too narrow, by a few tenths of an eV or, in the widest, by over 2 eV, so levels may lie further from one edge or both than is given, and one just inside the true gap may be missed. The edges' error also passes into the formation energies of charged states, and of those with a shallow or localised carrier.", "The chemical potentials rest on energies at 0 K in r²SCAN, by our DFT code, of the elements, the host and any competing phases, each relaxed within its symmetry and searched for lower magnetic states in small cells. Those phases were picked from lists of known and predicted crystals by earlier calculations and learned potentials' estimates, so one may have been missed. Unmeasured cells that seem to be only the host with a little of the guest weren't counted.", "The potentials depend on a compound of which our lists have no measured structure. If it isn't really so stable, the defect would usually cost less."], "on HSE06": ["Our DFT code then relaxed the perfect cell and four of the defect's structures in HSE06, on the same lattice. The perfect cell's atoms moved by up to 0.01 Å, which gained 0.02 eV, and the defect's structures were given the same moves beforehand. The valence-band top and the gap of 3.73 eV are HSE06's by our DFT code for the crystal's own cell, whose atoms were relaxed likewise, but on a k-mesh and with its symmetry kept. That widened the gap by 0.02 eV.", "At each structure's end our DFT code searched for a lower electronic state, with the net spin free. The atoms were held in that search, so it can miss a state that is lower only once they have moved. For the states that count it found none more than 0.03 eV lower.", "Last, this hybrid relaxed the defect straight from each supplied structure. At +1 that gave no clearly lower state that is counted.", "With r²SCAN, VASP also relaxed the states that are stable or nearly so in a larger supercell, of 144 atoms whose images lie 12.4 Å apart, and corrected them likewise. That changed their energies by −0.27 eV at +2 and +0.69 eV at 0. HSE06 wasn't run in that cell, and its energies at those charges are given the same changes. Any other charge takes the change of the nearest one that was repeated. But the hybrid's state takes +0.30 eV at +1 instead, which is r²SCAN's change for another of its structures or spins.", "As the Fermi level rises through the gap, the defect's charge goes from +2 to 0. (+2/0) lies 3.48 eV above the valence-band top and 0.25 eV below the conduction-band bottom. It takes more than one electron at once (negative U), and there the charge +1 lies 0.10 eV higher. No negative state was found to be stable in the gap.", "Counting from the valence-band top, the study from r²SCAN's energies, in HSE06's gap of 3.71 eV on r²SCAN's structure, has (+2/+1) not settled; (+1/0) not settled. Not all of that study's levels are settled.", "At a charge of +2, it has 4 Al at 2.50 to 2.90 Å and 1 Y at 3.26 Å, where N had 4 Al at 2.00 to 2.07 Å and 1 Y at 3.16 Å, and one Al atom has moved 0.9 Å away from the defect's site. At a charge of 0, it has 4 Al at 2.63 to 3.00 Å and 3 Y at 3.13 to 3.58 Å, where N had 4 Al at 2.00 to 2.07 Å and 1 Y at 3.16 Å, and one N atom has moved 1.3 Å off its site.", "The defect's own relaxation in HSE06 gained 0.01 eV at +2, 0.35 eV at +1 and 0.02 eV at 0.", "The following capture's numbers are only for information, and aren't settled, since one of its two states isn't counted as stable. At a charge of 0 the defect can capture a hole from the valence-band top, which frees 3.38 eV. Its luminescence isn't settled, since the larger supercell changed its two charges' energies unequally, and gave no relaxation energy that applies to it, so these numbers are only for information. The atoms then move, by 2.0 amu^½ Å in mass-weighted distance, and give 0.70 eV to phonons, so the emission peaks at 2.67 eV. Of that relaxation, 0.19 eV is the correction for the cell's size, mostly for the ions' polarisation beyond it. The motion and its forces are only those within the cell. By the forces that set off that motion, the phonons' mean energy is 63 meV, and so the Huang–Rhys factor is 11. That makes the band 0.50 eV wide at half its height in the cold, and 0.54 eV at 300 K. The two states' parabolas cross 2.5 eV up, which is the classical barrier to capture without light. Any error in HSE06's gap passes into these energies. This capture is at the level (+1/0), 3.38 eV above the valence-band top and 0.35 eV below the conduction-band bottom. That isn't among the levels above, since the state at a charge of +1 misses being stable by 0.10 eV where it comes nearest. In that state, with one unpaired electron and 33% of the atoms' spin on one Al, it has 4 Al at 2.62 to 3.00 Å and 3 Y at 3.13 to 3.56 Å, where N had 4 Al at 2.00 to 2.07 Å and 1 Y at 3.16 Å, and 2 N atoms have moved 0.8 to 1.1 Å off their sites.", "HSE06 often makes so wide a gap too narrow, by a few tenths of an eV or, in the widest, by over 2 eV, so levels may lie further from one edge or both than is given, and one just inside the true gap may be missed."], "on DD-RSH-CAM": ["Our DFT code then relaxed the perfect cell and four of the defect's structures in DD-RSH-CAM, on the same lattice. The perfect cell's atoms moved by up to 0.01 Å, which gained 0.03 eV, and the defect's structures were given the same moves beforehand. The valence-band top and the gap of 4.26 eV are DD-RSH-CAM's by our DFT code for the crystal's own cell, whose atoms were relaxed likewise, but on a k-mesh and with its symmetry kept. That widened the gap by 0.04 eV. DD-RSH-CAM's share of exact exchange falls from 100% at short range to 20% at long range, which is the inverse of the crystal's electronic permittivity, and is half way between at 0.3 Å.", "A carrier that is widely spread in r²SCAN isn't shown to be localised in the hybrid. Such an electron's level is less sure.", "At each structure's end our DFT code searched for a lower electronic state, with the net spin free. The atoms were held in that search, so it can miss a state that is lower only once they have moved. For the states that count it found none more than 0.03 eV lower.", "Last, this hybrid relaxed the defect straight from each supplied structure. At +1 that gave no clearly lower state that is counted.", "With r²SCAN, VASP also relaxed the states that are stable or nearly so in a larger supercell, of 144 atoms whose images lie 12.4 Å apart, and corrected them likewise. That changed their energies by −0.27 eV at +2 and +0.69 eV at 0. DD-RSH-CAM wasn't run in that cell, and its energies at those charges are given the same changes. Any other charge takes the change of the nearest one that was repeated. But the hybrid's state takes +0.30 eV at +1 instead, which is r²SCAN's change for another of its structures or spins.", "As the Fermi level rises through the gap, the defect's charge goes from +2 to +1, then 0. (+2/+1) lies 3.73 eV above the valence-band top and 0.53 eV below the conduction-band bottom. (+1/0) lies 3.83 eV above the valence-band top and 0.43 eV below the conduction-band bottom. No negative state was found to be stable in the gap.", "Counting from the valence-band top, the study from r²SCAN's energies, in HSE06's gap of 3.7 eV, has (+2/+1) not settled; (+1/0) not settled. Not all of that study's levels are settled.", "At a charge of +2, it has 4 Al at 2.51 to 2.92 Å and 1 Y at 3.26 Å, where N had 4 Al at 2.00 to 2.07 Å and 1 Y at 3.16 Å, and one Al atom has moved 1.0 Å away from the defect's site. At a charge of +1, with one unpaired electron and 33% of the atoms' spin on one Al, it has 4 Al at 2.62 to 3.01 Å and 3 Y at 3.12 to 3.57 Å, where N had 4 Al at 2.00 to 2.07 Å and 1 Y at 3.16 Å, and 2 N atoms have moved 0.9 to 1.1 Å off their sites. At a charge of 0, it has 4 Al at 2.63 to 3.02 Å and 3 Y at 3.12 to 3.58 Å, where N had 4 Al at 2.00 to 2.07 Å and 1 Y at 3.16 Å, and one N atom has moved 1.3 Å off its site.", "The defect's own relaxation in DD-RSH-CAM gained 0.02 eV at +2, 0.51 eV at +1 and 0.04 eV at 0. At a charge of +1 the hybrid started from a structure that may spread the electron too far in so polar a crystal, so its level may be deeper.", "The following capture's numbers are only for information, and aren't settled, since a carrier has a wide orbital, which so small a cell confines. At a charge of +1 the defect can capture a hole from the valence-band top, which frees 3.73 eV. Its luminescence isn't settled, since the larger supercell changed its two charges' energies unequally, and gave no relaxation energy that applies to it, so these numbers are only for information. The atoms then move, by 11.1 amu^½ Å in mass-weighted distance, and give 1.05 eV to phonons, so the emission peaks at 2.68 eV. Of that relaxation, 0.32 eV is the correction for the cell's size, mostly for the ions' polarisation beyond it. The motion and its forces are only those within the cell. Any error in DD-RSH-CAM's gap passes into these energies. So this capture's relaxation may include a step from one well to another, which one pair of parabolas doesn't describe, and no phonon energy, Huang–Rhys factor, barrier or width is given.", "The charge +1 is stable by only 0.05 eV, which is within this method's error, so it may not be stable at all."]}, "run_times": ["HSE06 single point, with a search for lower states, in our DFT code, 2 runs (72 atoms): 175 to 270 s each on 8 vCPUs (AMD EPYC).", "HSE06 relaxation, with a search for lower states, in our DFT code, 6 runs (72 atoms): 117 to 1,666 s each on 8 vCPUs (AMD EPYC, Intel Xeon).", "HSE06 band edges of the host in our DFT code (8 atoms): 15 s on 16 vCPUs (AMD EPYC).", "HSE06 relaxation of the host's own cell in our DFT code (8 atoms): 34 s on 8 vCPUs (AMD EPYC).", "HSE06 band edges of the host in our DFT code (8 atoms): 35 s on 8 vCPUs (Intel Xeon).", "DD-RSH-CAM single point, with a search for lower states, in our DFT code, 2 runs (72 atoms): 218 to 261 s each on 8 vCPUs (AMD EPYC, Intel Xeon).", "DD-RSH-CAM relaxation, with a search for lower states, in our DFT code, 6 runs (72 atoms): 179 to 4,243 s each on 8 vCPUs (AMD EPYC, Intel Xeon).", "DD-RSH-CAM band edges of the host in our DFT code (8 atoms): 25 s on 16 vCPUs (AMD EPYC).", "DD-RSH-CAM relaxation of the host's own cell in our DFT code (8 atoms): 42 s on 8 vCPUs (AMD EPYC).", "DD-RSH-CAM band edges of the host in our DFT code (8 atoms): 39 s on 8 vCPUs (AMD EPYC).", "HSE06 single point of a reference in our DFT code, 2 runs (2 to 4 atoms): 8 to 24 s each on 8 vCPUs (AMD EPYC).", "r²SCAN single point, with a search for lower states, in our DFT code, 3 runs (72 atoms): 29 to 76 s each on 8 vCPUs (AMD EPYC).", "r²SCAN single point of a reference in our DFT code, 2 runs (2 to 4 atoms): 3 to 4 s each on 8 vCPUs (AMD EPYC)."]}